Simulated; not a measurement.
{"formula": "RbTl2AlF6", "space_group": "R-3m", "property": "band gap", "method": {"name": "HSE06, without phonons or spin–orbit coupling, but for the values that name the coupling", "program": "dft", "known_error": "In our tests on ten halides of Tl or Pb, HSE06 without spin–orbit coupling missed the measured gap by 0.3 eV on average, either way."}, "notes": ["The change that spin–orbit coupling makes to the gap is from HSE06 made self-consistent with it.", "In our tests on five halides of Tl or Pb, HSE06's gap with the coupling was 0.4 to 1.0 eV narrower than the measured one.", "Coordinates of k are in the reciprocal axes of the conventional cell."], "values": {"band_gap_eV": 5.8, "gap_type": "direct", "valence_top_at": "zone-boundary point k = (0, 0.5, 1)", "conduction_bottom_at": "zone-boundary point k = (0, 0.5, 1)", "least_direct_gap_eV": 5.8, "band_gap_with_spin_orbit_eV": 5.6, "least_direct_gap_with_spin_orbit_eV": 5.6}, "structure": {"cell": {"a": 5.891, "c": 18.258}, "sites": [["Rb", "3a", 0, 0, 0], ["Tl", "6c", 0, 0, 0.2205], ["Al", "3b", 0, 0, 0.5], ["F", "18h", 0.1474, 0.8526, 0.5561]], "relaxed_in": "r²SCAN", "starting_structure": "a calculated one from the Alexandria database"}, "ground_state": {"method": "r²SCAN", "program": "dft", "energy_above_hull_meV_per_atom": 2, "band_gap_eV": 5.06, "band_gap_with_spin_orbit_eV": 4.84, "magnetic_order": "none"}, "run_times": {"this_property": ["HSE06 single point with band energies, 2 runs (10 atoms, 25 k-points): 6 s (bands at 1 k-point) and 10 s (bands at 4 k-points) on 16 vCPUs (AMD EPYC).", "HSE06+SOC single point with band energies (10 atoms, 25 k-points, bands at 1 k-point): 22 s on 16 vCPUs (AMD EPYC).", "Together these used 10 vCPU-minutes."]}}